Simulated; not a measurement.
{"formula": "Hf4RhPd", "space_group": "Cmmm", "property": "Bader charges", "method": {"name": "r²SCAN, with Bader's analysis of the density", "program": "our DFT code", "known_error": "In our tests on over 100 crystals, our DFT code's and VASP's mean charges of an element differed by 0.01 e in the median, and by about 0.3 e at most, in perchlorates, where our DFT code's match a calculation with all the electrons."}, "notes": ["A Bader charge is not an oxidation state: in a salt it's usually smaller, and in an alloy it also counts how the atoms share the space.", "Our own script averages the atoms' charges, and gives any maximum of the density on a bond between two like atoms of a non-metal or metalloid to those atoms.", "Electrons between the atoms, as in an electride, count as an atom's unless the density has a maximum there.", "The values leave out spin–orbit coupling."], "caution": "Some of these results are doubtful; see the notes after them.", "values": {"mean_charges_e": {"Hf": null, "Rh": -1.71, "Pd": -1.44}, "mean_basin_volumes_Å3": {"Hf": 16.8, "Rh": 22.8, "Pd": 21.4}, "electrons_outside_the_atoms_per_formula_unit": null}, "structure": {"cell": {"a": 4.628, "b": 10.606, "c": 4.625}, "sites": [["Hf", "4i", 0, 0.3432, 0], ["Hf", "4j", 0, 0.1557, 0.5], ["Rh", "2a", 0, 0, 0], ["Pd", "2c", 0.5, 0, 0.5]], "relaxed_in": "r²SCAN", "starting_structure": "a calculated one from the Open Quantum Materials Database"}, "ground_state": {"method": "r²SCAN", "program": "our DFT code", "energy_above_hull_meV_per_atom": 0, "magnetic_order": "none"}, "notes_on_the_results": {"notes": ["The density has maxima away from the nuclei, whose 0.45 electrons per formula unit belong to no atom.", "Some are so faint that a small change of the density could remove them. Hf has +0.90 e with them and about +0.79 without, so its charge is not settled."]}, "run_times": {"this_property": ["Our DFT code, r²SCAN single point with Bader charges (6 atoms, 864 k-points): 50 s on 4 vCPUs (AMD EPYC)."]}}